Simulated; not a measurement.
{"formula": "YNi2Cu", "space_group": "R-3m", "property": "relaxed structure and formation energy", "method": {"name": "r²SCAN", "program": "dft", "known_error": "On alloys and other crystals with few anions or none in our tests, it missed measured formation enthalpies by 0.05 eV per atom and volumes by 1.5% on average. Its competing phases and elements may have used any of our builds. Put on one zero, their energies agreed within 0.13 meV per atom in nine of ten, but about one magnetic run in fifty ended in another state."}, "notes": ["A learned potential took the relaxation's first steps, and DFT finished it. No distortion of lower symmetry was looked for, except any that an order of spins or orbitals brings, so the crystal may be unstable against one.", "The hull is built from a list of measured and predicted phases of these elements, in the same method. Most of those were relaxed by a learned potential and then loosely by DFT, which in a few left the potential's cell as it was.", "In our tests the cohesive energies of 22 transition metals missed by 0.4 eV per atom on average, and a compound carries its elements' errors in proportion.", "The states at the Fermi level are averaged over about 0.1 eV.", "The formation energy is relative to hcp Y (ferromagnetic in r²SCAN, unlike the real metal; the moments lower that metal by about 40 meV per Y atom), ferromagnetic fcc Ni and fcc Cu."], "values": {"formation_energy_eV_per_atom": -0.234, "energy_above_hull_meV_per_atom": 86, "cohesive_energy_eV_per_atom": 4.56, "band_gap_eV": 0.0, "states_at_fermi_level_per_eV_per_atom": 0.47, "unenhanced_sommerfeld_coefficient_mJ_per_K2_per_mol_of_atoms": 1.11, "density_g_per_cm3": 7.03, "volume_Å3_per_atom": 15.93, "magnetic_order": "none", "dimensions_of_bonding": 3, "is_polar": false, "nearest_neighbours_Å": {"Ni–Cu": 2.38, "Y–Ni": 2.66}, "neighbours": {"Y": "8 Ni (2 at 2.66 and 6 at 2.97 Å) and 6 Cu at 3.24 Å", "Ni": "3 Cu at 2.38 Å, 3 Ni at 2.48 Å and 4 Y (1 at 2.66 and 3 at 2.97 Å)", "Cu": "6 Ni at 2.38 Å and 6 Y at 3.24 Å [distorted icosahedron]"}, "lowest_mixture_of_other_formulas": [{"formula": "Y3Ni7Cu2", "space_group": "R-3m", "share_of_atoms": 0.857, "formation_energy_eV_per_atom": -0.337, "structure_is_from": "Alexandria"}, {"formula": "YCu2", "space_group": "Imma", "share_of_atoms": 0.071, "formation_energy_eV_per_atom": -0.244, "structure_is_from": "the Materials Project"}, {"formula": "YCu5", "space_group": "P6/mmm", "share_of_atoms": 0.071, "formation_energy_eV_per_atom": -0.194, "structure_is_from": "the Materials Project"}], "energy_above_that_mixture_meV_per_atom": 86}, "structure": {"cell": {"a": 4.052, "c": 13.444}, "sites": [["Y", "3a", 0, 0, 0], ["Ni", "6c", 0, 0, 0.1976], ["Cu", "3b", 0, 0, 0.5]], "relaxed_in": "r²SCAN", "before_relaxation": {"source": "a calculated one from the Alexandria database", "space_group": "R-3m", "cell": {"a": 4.096, "c": 13.469}, "sites": [["Y", "3a", 0, 0, 0], ["Ni", "6c", 0, 0, 0.2], ["Cu", "3b", 0, 0, 0.5]]}}, "notes_on_the_results": {"notes": ["Another structure of this formula, one from Alexandria in space group R-3m too but with its atoms arranged differently, lies 83 meV per atom below the crystal. That structure has a formation energy of −0.316 eV per atom and 14.5 Å³ per atom, and is listed with 12 atoms in its primitive cell. On its own mesh of k-points, that structure's gap is zero in r²SCAN.", "No lower state came from starting with parallel or opposed spins."]}, "run_times": {"relaxation_and_ground_state": ["The learned potential PET-OMat, first guess at the structure, which DFT may not use (4 atoms): 8 s on 4 vCPUs (AMD EPYC).", "r²SCAN single point, 10 runs: from 5 s (4 atoms, 700 k-points, light settings) to 23 s (8 atoms, 392 k-points, spin-polarised, light settings) on 4 vCPUs (Intel Xeon), summing to 1.9 min.", "r²SCAN single point, 2 runs (8 atoms, spin-polarised, light settings): 13 s (392 k-points) and 21 s (350 k-points) on 16 vCPUs (Intel Xeon).", "r²SCAN relaxation (4 atoms, 675 k-points, 6 steps): 14 s on 4 vCPUs (Intel Xeon).", "r²SCAN relaxation (4 atoms, 3,584 k-points, 6 steps): 16 s on 16 vCPUs (Intel Xeon).", "r²SCAN single point with band energies (4 atoms, 700 k-points, bands at 366 k-points): 18 s on 4 vCPUs (Intel Xeon).", "Together these used 24 vCPU-minutes."]}}